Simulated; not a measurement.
{"formula": "Pt3InGa2", "space_group": "P2_1/m", "property": "orbital make-up of the electronic states", "method": {"name": "r²SCAN, with Löwdin's projections of the states", "program": "our DFT code", "known_error": "In our tests on 61 crystals, our DFT code and VASP agreed within 0.05 eV on a centre and 1 point on a share nine times in ten, but another choice of orbitals often changes a share by 10 to 60% of itself, and typically moves a centre by 0.1 eV, or by 0.3 for an early metal's d and 0.7 for a metal's p."}, "notes": ["Our DFT code projects the states on free atoms' orbitals, made orthogonal by Löwdin's method, and our own script averages over energy, so counts and shares are approximate.", "A shell's centre is the mean energy of the middle 80% of its filled states, over all its element's atoms, and its marks are the means around their 10% and 90% points. Its count includes its share of the bonds, so a formally empty shell has one too.", "Energies are from the Fermi level, and states are counted down to −12 eV, or −17 for In 5s, In 5p, Ga 4s and Ga 4p. A shell may have gaps between its marks, so its centre is a mean and needn't be a level. Weight in a distant band can pull a mark far out, and the centre too.", "Densities of states are of both spins, and are converged to about 5%, except beside narrow peaks and in dips. Those at the Fermi level are averaged over about 0.1 eV, so beside a steep edge they take in its tail.", "The rest of the states lies in shells that aren't named, such as most elements' outer s, or in no orbital, as between the atoms. Most metals' empty p shells aren't projected on, so their neighbours' counts and shares take in part of that weight.", "These states are calculated without spin–orbit coupling, which would split In 5p and Pt 5d."], "structure": {"cell": {"a": 6.819, "b": 4.009, "c": 7.956, "beta": 106.29}, "sites": [["Pt", "2e", 0.1109, 0.25, 0.1324], ["Pt", "2e", 0.2151, 0.25, 0.4961], ["Pt", "2e", 0.3456, 0.25, 0.8617], ["In", "2e", 0.5271, 0.25, 0.3332], ["Ga", "2e", 0.7287, 0.25, 0.9734], ["Ga", "2e", 0.965, 0.25, 0.6827]], "relaxed_in": "r²SCAN", "starting_structure": "a calculated one from the Alexandria database"}, "values": {"filled_shells": {"Pt 5d": {"electrons_per_atom": 9.0, "centre_eV": -3.58, "lower_mark_eV": -5.6, "upper_mark_eV": -1.8}, "In 5s": {"electrons_per_atom": 1.1, "centre_eV": -5.87, "lower_mark_eV": -8.6, "upper_mark_eV": -1.4}, "In 5p": {"electrons_per_atom": 1.9, "centre_eV": -3.93, "lower_mark_eV": -8.3, "upper_mark_eV": -0.8}, "Ga 4s": {"electrons_per_atom": 1.2, "centre_eV": -6.97, "lower_mark_eV": -9.6, "upper_mark_eV": -1.6}, "Ga 4p": {"electrons_per_atom": 2.0, "centre_eV": -4.28, "lower_mark_eV": -8.0, "upper_mark_eV": -0.8}}, "states_at_the_fermi_level_per_eV_per_atom": 0.24, "mean_states_per_eV_per_atom_in_ranges_from_the_fermi_level": {"−1.5 to 0 eV": 0.37, "−0.3 to 0 eV": 0.28, "0 to 0.3 eV": 0.23, "0 to 1.5 eV": 0.29}, "shares_at_the_fermi_level_percent": {"Pt 5d": 33, "Ga 4p": 33, "In 5p": 13, "Ga 4s": 7, "In 5s": 5, "the rest": 8}, "states_at_the_fermi_level_per_eV_per_atom_of_its_element": {"Pt 5d": 0.16, "In 5s": 0.069, "In 5p": 0.19, "Ga 4s": 0.053, "Ga 4p": 0.23}}, "ground_state": {"method": "r²SCAN", "program": "our DFT code", "energy_above_hull_meV_per_atom": 58, "magnetic_order": "none"}, "notes_on_the_results": {"notes": ["Within 1.5 eV of the Fermi level the density of states, per eV and atom and averaged over about 0.1 eV, is highest (0.61) at −1.35 eV. Within 1.5 eV of the Fermi level it is lowest (0.22) at +0.60 eV."]}, "run_times": {"this_property": ["Our DFT code, r²SCAN single point with density of states (12 atoms, 270 k-points, 1,440-point k-mesh for the density of states): 49 s on 16 vCPUs (AMD EPYC)."]}}